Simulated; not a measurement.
{"formula": "Ti4NiIr3", "space_group": "I4/mmm", "property": "surface energy and work function", "of": {"face": "(1 1 4)", "termination": "Ti4NiIr3, with Ti4NiIr3 at 2.22 Å beneath it as cut"}, "method": {"name": "r²SCAN on a slab", "program": "dft", "known_error": "In our r²SCAN tests on four faces of Fe and Ni, work functions were 0.25 to 1.0 eV too low, and Fe's mean surface energy matched measurement; other magnets' are untested."}, "notes": ["The slab was started in the crystal's magnetic order, and no other was tried at the face.", "The surface stress is rough: in our test on one face of a metal, it went from 0.8 to 1.9 N/m with the mesh and the thickness.", "The moments are sizes, for each element's outermost atoms, however deep those lie. Each is within a sphere whose radius is about 0.4 of its atom's shortest bond, so a change in that bond at the face changes the value by that alone.", "The cut breaks 22.9 Ti–Ir (2.66 to 2.71 Å), 15.2 Ti–Ti (2.93 to 3.44 Å), 7.6 Ti–Ni (2.66 Å), 3.8 Ir–Ir (2.93 Å) and 3.8 Ni–Ir (2.93 Å) bonds per nm², for the two new faces together.", "The slab is bare and stoichiometric. A learned potential (PET-OMat) chose its cut and starting positions, from which r²SCAN relaxed it, with its middle held. A reconstruction may have been missed, and no other thickness was tried.", "The values leave out spin–orbit coupling."], "caution": "The crystal's structure or ground state is in some doubt; see the notes after the results.", "structure": {"cell": {"a": 4.144, "c": 13.539}, "sites": [["Ti", "8g", 0, 0.5, 0.123], ["Ni", "2a", 0, 0, 0], ["Ir", "2b", 0, 0, 0.5], ["Ir", "4e", 0, 0, 0.2477]], "relaxed_in": "r²SCAN", "starting_structure": "a calculated one from the Alexandria database", "slab": {"atoms": 80, "thickness_A": 11.1, "surface_cell": {"a": 5.86, "b": 17.91, "gamma": 90.0}}}, "values": {"surface_energy_J_per_m2": 1.76, "work_function_eV": 4.24, "tensile_surface_stress_averaged_over_directions_N_per_m": 3.0, "outer_atoms_move_out_from_slab_middle_A": {"Ir": -0.19, "Ti": 0.07, "Ni": -0.24}, "moment_within_spheres_of_topmost_atoms_μB": {"Ni": 0.08}, "their_moment_within_spheres_in_the_crystal_μB": {"Ni": 0.36}}, "ground_state": {"method": "r²SCAN", "program": "dft", "energy_above_hull_meV_per_atom": 47, "magnetic_order": "antiferromagnetic", "kind_of_order_is_decided_in_this_method": false}, "notes_on_the_results": {"notes": ["The remaining notes are on the crystal's structure and ground state.", "The magnetic order is undecided, since the lowest states are too close to rank with confidence. DFT often gives a metal weak moments that the real one lacks, so this one's may not be real."]}, "run_times": {"this_property": ["The learned potential PET-OMat, first guess at the structure, which DFT may not use (16 atoms): 9 s on 4 vCPUs (AMD EPYC).", "The learned potential PET-OMat, screening and relaxations of candidate slabs, 3 runs (at most 96 atoms): from 45 s (1 face) to 3.7 min (13 faces) on 16 vCPUs, summing to 6.2 min.", "r²SCAN relaxation in a fixed cell, 5 runs (spin-polarised, cell with vacuum): from 49 s (16 atoms, 81 k-points, 4 steps) to 11 min (96 atoms, 15 k-points, 8 steps) on 16 vCPUs, summing to 19 min.", "r²SCAN single point, 8 runs: from 21 s (16 atoms, 980 k-points) to 18 min (96 atoms, 28 k-points, spin-polarised, cell with vacuum) on 16 vCPUs, summing to 37 min.", "r²SCAN single point (16 atoms, 196 k-points, cell with vacuum): 2.1 min on 4 vCPUs (Intel Xeon).", "Together these used 17 vCPU-hours.", "These runs were for 4 cuts of its faces together."]}}